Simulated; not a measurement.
{"formula": "MgCd4Se5", "space_group": "I-4", "property": "point defect", "of": {"defect": "Al on Mg's site"}, "method": {"name": "HSE06 supercell at one k-point, with the atoms held where r²SCAN+rVV10 left them after a search in PBEsol, and corrected for its size", "program": "VASP 6.6.1, with our DFT code for the band gap and the permittivities, and pydefect 0.10.1 for the correction"}, "notes": ["Charges from +1 to −1 were calculated, in a supercell of 50 atoms whose images lie 9.6 Å apart. There, at one mean-value k-point, away from Γ, VASP relaxed ten defect structures with PBEsol, and then, with r²SCAN+rVV10, the best at each charge that the defect held. A relaxation stops, often at its first step in the second functional, once it is predicted to gain under 4 meV more in the first or 8 meV in the second, and that gain is counted. One that runs out of steps may have up to 50 meV left. The size correction (after Kumagai and Oba) uses a static permittivity of 9.0.", "Only the nearest neighbours are listed, so longer bonds may be left out.", "A shallow level's depth isn't the hybrid's own, since the model takes its mass and permittivity from the study in r²SCAN.", "The remaining notes are on the crystal's structure and ground state.", "The gap in r²SCAN+rVV10 is typically 20 to 30% too narrow, by our tests."], "caution": "Some of these results are doubtful; see the notes after them.", "structure": {"cell": {"a": 9.589, "c": 6.065}, "sites": [["Mg", "2a", 0, 0, 0], ["Cd", "8g", 0.1003, 0.2984, 0.5008], ["Se", "2c", 0, 0.5, 0.25], ["Se", "8g", 0.0973, 0.8044, 0.757]], "relaxed_in": "r²SCAN+rVV10", "starting_structure": "a calculated one, made by putting other elements into a structure from the Materials Project or the Crystallography Open Database and relaxing it with the learned potential PET-OMat"}, "values": {"host_band_gap_eV": 1.94, "stable_charges": [1, 0], "transition_levels": [{"charges": "+1/0", "above_valence_band_eV": 1.92, "below_conduction_band_eV": 0.02, "kind": "shallow donor"}]}, "ground_state": {"method": "r²SCAN+rVV10", "program": "our DFT code", "energy_above_hull_meV_per_atom": 6, "magnetic_order": "none"}, "notes_on_the_results": {"notes": ["VASP then ran HSE06 on two of the defect's structures and on the perfect cell, with the atoms held. Those are the states that were stable in r²SCAN or might become so, and the hybrid hasn't tested any other charge. The valence-band top is the perfect cell's highest level, moved by r²SCAN's step from its k-point to the true top, and the gap of 1.9 eV is HSE06's by our DFT code.", "As the Fermi level rises through the gap, the defect's charge goes from +1 to 0. (+1/0) is shallow: no deeper state of its electron was found, and a hydrogen-like model with a calculated band mass of 0.14 free-electron masses binds it by roughly 0.024 eV. No negative state was found to be stable in the gap.", "Counting from the valence-band top, the study from r²SCAN+rVV10's energies, in the same gap, has (+1/0) shallow, about 0.024 eV from the conduction-band bottom by a hydrogen-like model.", "At a charge of +1, it has 4 Se at 2.41 Å, where Mg had 4 Se at 2.56 Å.", "In HSE06 some of the charge is in a band at a charge of 0, so that state is left out.", "At a charge of −1 the extra electrons spread widely from each of the search's usual starting structures that settled in PBEsol, whose conduction band lies too low. So three distorted starting structures were relaxed again at a k-point where that band lies 0.95 eV higher. The lowest structure that kept those electrons localised was relaxed in r²SCAN+rVV10 at the usual k-point, and kept them there too.", "These further numbers aren't settled. A state at a charge of 0 isn't counted, since some of the charge is in a band. If it is counted, then by HSE06's own states, at +1 and 0, (+1/0) lies 0.63 eV inside the conduction band. The energy of so spread an electron depends on the cell. At its one k-point, the perfect crystal's lowest empty level lies 0.97 eV above the conduction-band bottom, and the electron gains up to 0.09 eV by exchange with itself."], "on_the_method": {"known_error": "Twenty donors' levels were 0.13 eV from measured ones on average, but the eight deeper than 0.1 eV were 0.3 off and the worst 1.2."}}, "run_times": {"this_property": ["Our DFT code, r²SCAN single point, 2 runs (10 atoms): 7 s (32 k-points) and 14 s (160 k-points) on 4 vCPUs (AMD EPYC).", "Our DFT code, r²SCAN single point with band energies, 2 runs (10 atoms, 32 k-points): 7 s (bands at 3 k-points) and 23 s (bands at 45 k-points) on 4 vCPUs (AMD EPYC).", "Our DFT code, HSE06 single point (10 atoms, 45 k-points): 44 s on 16 vCPUs (Intel Xeon).", "Our DFT code, r²SCAN single point with band energies (10 atoms, 81 k-points, bands at 4 k-points): 11 s on 4 vCPUs (AMD EPYC).", "Our DFT code, r²SCAN DFPT Γ-point phonons, permittivity and Born charges with their ground state (10 atoms, 48 k-points, 192-point k-mesh for the density and further k-points of its own for the field's response): 6.6 min on 4 vCPUs (Intel Xeon Platinum 8488C).", "pydefect, finite-size charge corrections, 11 runs: 2 to 3 s each on 4 vCPUs, summing to 23 s.", "Its runs, timed or not, include those on the perfect crystal, and the semilocal search for the defect's structures."]}}